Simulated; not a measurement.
{"formula": "Mn2Pt5Al", "space_group": "Pbam", "property": "electric field gradients and quadrupole couplings", "method": {"name": "r²SCAN", "program": "dft", "known_error": "These runs use the DFT code's usual PAW data, as the ground state did."}, "notes": ["The gradients are for atoms at rest. Vzz is the tensor's principal value of largest size. A coupling is the size of eQVzz/h, for the isotope's tabulated quadrupole moment Q (Stone, IAEA, INDC(NDS)-0833, 2021). A site's number counts its element's sites in the structure's order.", "Spin–orbit coupling is left out, which can move the gradients at and beside Pt. In our tests it moved some heavy elements' by next to nothing, and Bi's in Bi₂Se₃ by over half.", "The gradients are those of the magnetic state, whose order, uneven filling of the orbitals or slight distortion can give a site a gradient or an asymmetry that the structure's symmetry forbids. Where it makes a site's atoms differ, the largest is given. An NQR line leaves out the hyperfine field of that order, which would split it.", "The remaining notes are on the crystal's structure and ground state.", "r²SCAN can give a metal moments that are too large, or that the real one lacks, and can choose the wrong order."], "caution": "Some of these results are doubtful; see the notes after them.", "structure": {"cell": {"a": 5.458, "b": 10.793, "c": 4.015}, "sites": [["Mn", "4g", 0.1971, 0.1374, 0], ["Pt", "2b", 0, 0, 0.5], ["Pt", "4g", 0.2029, 0.3915, 0], ["Pt", "4h", 0.0515, 0.7405, 0.5], ["Al", "2d", 0, 0.5, 0.5]], "relaxed_in": "r²SCAN", "starting_structure": "a calculated one from the Alexandria database"}, "values": {"sites": {"Mn": {"Vzz_1e21_V_per_m2": 1.1, "asymmetry": 0.35, "isotope": "55Mn", "quadrupole_coupling_size_MHz": 8.81, "highest_NQR_line_MHz": 2.58}, "Pt1": {"Vzz_1e21_V_per_m2": 12.9, "asymmetry": 0.26, "Vzz_axis": "at 50° to its shortest bond (to Mn)"}, "Pt2": {"Vzz_1e21_V_per_m2": 9.41, "asymmetry": 0.3, "Vzz_axis": "at 51° to its shortest bond (to Al)"}, "Pt3": {"Vzz_1e21_V_per_m2": -6.15, "asymmetry": 0.25, "Vzz_axis": "towards a neighbouring Pt"}, "Al": {"Vzz_1e21_V_per_m2": 1.73, "asymmetry": 0.06, "isotope": "27Al", "quadrupole_coupling_size_MHz": 6.12, "highest_NQR_line_MHz": 1.84}}}, "ground_state": {"method": "r²SCAN", "program": "dft", "energy_above_hull_meV_per_atom": 0, "magnetic_order": "antiferromagnetic"}, "notes_on_the_results": {"notes": ["At Pt3, a coarser mesh of k-points changes the gradient by 6%.", "By Löwdin's projections in the DFT code, Pt1's d orbitals hold 9.11 electrons, and dxy + dx²−y² − (dxz + dyz)/2 − dz² is −0.05, with z along the axis of Vzz; Pt2's d orbitals hold 9.10 electrons, and dxy + dx²−y² − (dxz + dyz)/2 − dz² is −0.03, with z along the axis of Vzz; Pt3's d orbitals hold 9.10 electrons, and dxy + dx²−y² − (dxz + dyz)/2 − dz² is +0.05, with z along the axis of Vzz. These counts move charge from anions to cations, so they compare only between sites with like neighbours, and to about 0.03 electron. A positive imbalance makes Vzz more positive, but uneven p orbitals, which aren't counted, often outweigh it.", "The gradient at Pt1, Pt2 and Pt3 is what is left of large parts that cancel.", "At Mn and Al, a coarser mesh of k-points may change the gradient by up to a quarter, or by 0.04 × 10²¹ V/m² where it is small.", "We haven't compared a gradient at Pt1, Pt2 and Pt3 with measurement, so the known error doesn't cover it."]}, "run_times": {"this_property": ["r²SCAN single point with electric field gradients (32 atoms, 210 k-points, spin-polarised): 1.8 min on 16 vCPUs (Intel Xeon).", "r²SCAN single point with electric field gradients on a coarser k-mesh as a check (32 atoms, 108 k-points, spin-polarised): 2.4 min on 16 vCPUs (Intel Xeon).", "r²SCAN single point (32 atoms, 180 k-points, spin-polarised): 1.8 min on 16 vCPUs (AMD EPYC).", "Together these used 95 vCPU-minutes."]}}